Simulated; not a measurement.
{"formula": "Mg2CuZn", "space_group": "Cmcm", "property": "plasma frequency and Fermi velocity", "method": {"name": "r²SCAN", "program": "The DFT code and BoltzTraP2 26.3.1", "known_error": "In our tests on 28 metals, its plasma frequencies missed the measured ones by 13% in the median and were mostly too high, most of all in the magnets Fe and FeSn, at 1.7 and 2.6 times the measured."}, "notes": ["BoltzTraP2 interpolated the bands from 678 irreducible k-points. The sums over the Fermi surface are at 300 K, without spin–orbit coupling. The plasma frequency is Drude's, unscreened. All electrons are taken to have one mean free path λ, which isn't calculated. Correlations that make electrons heavier are left out."], "caution": "The crystal's structure or ground state is in some doubt; see the notes after the results.", "values": {"plasma_frequency_eV": 5.87, "rms_fermi_velocity_1e5_m_per_s": 9.73, "resistivity_times_mean_free_path_1e-16_ohm_m2": 15.1, "lowest_plasma_frequency_eV": 4.31, "highest_plasma_frequency_eV": 7.16, "resistivity_times_mean_free_path_along_best_axis_1e-16_ohm_m2": 10.9, "resistivity_times_mean_free_path_along_worst_axis_1e-16_ohm_m2": 23.8}, "structure": {"cell": {"a": 8.133, "b": 6.61, "c": 4.95}, "sites": [["Mg", "8g", 0.1883, 0.3428, 0.25], ["Cu", "4a", 0, 0, 0], ["Zn", "4c", 0, 0.6803, 0.25]], "relaxed_in": "r²SCAN", "starting_structure": "a calculated one from the Alexandria database"}, "ground_state": {"method": "r²SCAN", "program": "dft", "energy_above_hull_meV_per_atom": 66, "magnetic_order": "none"}, "notes_on_the_results": {"notes": ["The plasma frequency is 7.16 eV along b, 5.78 along c and 4.31 along a, with a root mean square of 5.87. On their own k-mesh, these sums have 0.23 states per eV and atom at the Fermi level.", "The resistivity times λ is 10.9 × 10⁻¹⁶ Ω m² along b, 15.3 along c and 23.8 along a, with a harmonic mean of 15.1.", "The remaining notes are on the crystal's structure and ground state.", "Another structure of this formula, one from Alexandria in space group Cmcm too but with its atoms arranged differently, lies 43 meV per atom below the crystal."]}, "run_times": {"this_property": ["r²SCAN single point with band energies (8 atoms, 336 k-points, bands at 106 k-points): 22 s on 4 vCPUs (Intel Xeon).", "r²SCAN single point with band energies, 4 runs (8 atoms, 336 k-points): from 7 s to 21 s (both of those: bands at 320 k-points) on 16 vCPUs, summing to 63 s.", "BoltzTraP2, band interpolation and Boltzmann transport, 3 runs (8 atoms, 5 bands): from 12 s (275 irreducible k-points) to 14 s (678 irreducible k-points) on 4 vCPUs (AMD EPYC), summing to 39 s.", "Together these used 21 vCPU-minutes."]}}